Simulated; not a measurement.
{"formula": "Pd12Cu3Sn", "space_group": "P4/mmm", "property": "relaxed structure and formation energy", "method": {"name": "r²SCAN", "program": "dft", "known_error": "On alloys and other crystals with few anions or none in our tests, it missed measured formation enthalpies by 0.05 eV per atom and volumes by 1.5% on average. Its competing phases and elements may have used any of our builds. Put on one zero, their energies agreed within 0.13 meV per atom in nine of ten, but about one magnetic run in fifty ended in another state."}, "notes": ["A learned potential took the relaxation's first steps, and DFT finished it. No distortion of lower symmetry was looked for, except any that an order of spins or orbitals brings, so the crystal may be unstable against one.", "The values with spin–orbit coupling rest on a further run, with no atom moved. All the others leave it out.", "The hull is built from a list of measured and predicted phases of these elements, in the same method. Most of those were relaxed by a learned potential and then loosely by DFT, which in a few left the potential's cell as it was.", "In our tests the cohesive energies of 22 transition metals missed by 0.4 eV per atom on average, and a compound carries its elements' errors in proportion.", "The states at the Fermi level are averaged over about 0.1 eV.", "A label such as Pd1 counts that element's sites, in the structure's order.", "The formation energy is relative to fcc Pd (ferromagnetic in r²SCAN, unlike the real metal; the moments lower that metal by about 10 meV per Pd atom), fcc Cu and grey Sn.", "Our list of phases has no other structure of this formula, so none was compared.", "r²SCAN puts grey tin, the reference for Sn, about 0.1 eV per atom too far below white tin, the metal (against the real difference in Mehl et al., arXiv:2010.07168). So a metal's formation energy can be about 0.1 eV too high for each Sn atom, as our fit to measured intermetallics also finds, with a wide scatter. That changes its energy above the hull only where elemental Sn is a competing phase."], "values": {"formation_energy_eV_per_atom": -0.155, "energy_above_hull_meV_per_atom": 27, "cohesive_energy_eV_per_atom": 4.16, "band_gap_eV": 0.0, "states_at_fermi_level_per_eV_per_atom": 1.05, "unenhanced_sommerfeld_coefficient_mJ_per_K2_per_mol_of_atoms": 2.47, "density_g_per_cm3": 11.27, "volume_Å3_per_atom": 14.61, "magnetic_order": "none", "formation_energy_with_spin_orbit_eV_per_atom": -0.153, "band_gap_with_spin_orbit_eV": 0.0, "states_at_fermi_level_with_spin_orbit_per_eV_per_atom": 1.04, "dimensions_of_bonding": 3, "is_polar": false, "nearest_neighbours_Å": {"Pd–Cu": 2.7, "Pd–Pd": 2.7, "Pd–Sn": 2.76}, "neighbours": {"Pd1 and Pd3": "8 Pd at 2.70 to 2.72 Å and 4 Cu at 2.76 Å [cuboctahedron]", "Pd2": "4 Sn at 2.76 Å and 8 Pd at 2.82 Å [cuboctahedron]", "Pd4": "8 Pd (2 at 2.70, 2 at 2.71 and 4 at 2.76 Å) and 4 Cu (2 at 2.70 and 2 at 2.71 Å) [cuboctahedron]", "Pd5": "2 Cu at 2.72 Å, 8 Pd (2 at 2.72, 4 at 2.76 and 2 at 2.82 Å) and 2 Sn at 2.82 Å [cuboctahedron]", "Cu1 and Cu2": "12 Pd at 2.70 to 2.76 Å [cuboctahedron]", "Sn": "12 Pd (4 at 2.76 and 8 at 2.82 Å) [cuboctahedron]"}, "shortest_distances_of_other_pairs_Å": {"Cu–Cu": 3.75, "Sn–Sn": 3.9, "Cu–Sn": 3.93}, "lowest_mixture_of_other_formulas": [{"formula": "Pd13Sn2", "space_group": "P-1", "share_of_atoms": 0.469, "formation_energy_eV_per_atom": -0.291, "structure_is_from": "OQMD"}, {"formula": "PdCu", "space_group": "Pm-3m", "share_of_atoms": 0.375, "formation_energy_eV_per_atom": -0.124, "structure_is_from": "the Materials Project"}, {"formula": "Pd", "share_of_atoms": 0.156}], "energy_above_that_mixture_meV_per_atom": 27}, "structure": {"cell": {"a": 3.902, "c": 15.35}, "sites": [["Pd", "1a", 0, 0, 0], ["Pd", "1b", 0, 0, 0.5], ["Pd", "2g", 0, 0, 0.2437], ["Pd", "4i", 0, 0.5, 0.1217], ["Pd", "4i", 0, 0.5, 0.3674], ["Cu", "1c", 0.5, 0.5, 0], ["Cu", "2h", 0.5, 0.5, 0.2443], ["Sn", "1d", 0.5, 0.5, 0.5]], "relaxed_in": "r²SCAN", "before_relaxation": {"source": "a calculated one from the Alexandria database", "space_group": "P4/mmm", "cell": {"a": 3.939, "c": 15.625}, "sites": [["Pd", "1a", 0, 0, 0], ["Pd", "1b", 0, 0, 0.5], ["Pd", "2g", 0, 0, 0.244], ["Pd", "4i", 0, 0.5, 0.122], ["Pd", "4i", 0, 0.5, 0.3675], ["Cu", "1c", 0.5, 0.5, 0], ["Cu", "2h", 0.5, 0.5, 0.2446], ["Sn", "1d", 0.5, 0.5, 0.5]]}}, "notes_on_the_results": {"notes": ["The relaxed crystal is itself among the listed phases, one from Alexandria.", "No lower state came from starting with parallel or opposed spins. The first, coarse run had moments, which died in the relaxation."]}, "run_times": {"relaxation_and_ground_state": ["The learned potential PET-MAD, first guess at the structure, which DFT may not use (16 atoms): 11 s on 4 vCPUs (AMD EPYC).", "r²SCAN single point, 2 runs (16 atoms): 25 s (243 k-points, light settings) and 32 s (36 k-points, spin-polarised) on 4 vCPUs (Intel Xeon).", "r²SCAN single point, 19 runs (16 atoms): from 9 s to 36 s (both of those: 243 k-points, spin-polarised, light settings) on 16 vCPUs, summing to 6.1 min.", "r²SCAN relaxation, 3 runs (16 atoms, 4 steps): from 19 s (864 k-points) to 44 s (196 k-points, spin-polarised) on 16 vCPUs, summing to 96 s.", "r²SCAN single point with band energies (16 atoms, 196 k-points, bands at 111 k-points): 25 s on 16 vCPUs (Intel Xeon).", "r²SCAN single point with density of states (16 atoms, 98 k-points, 784-point k-mesh for the density of states): 37 s on 16 vCPUs (Intel Xeon).", "r²SCAN+SOC single point with density of states (16 atoms, 98 k-points, 784-point k-mesh for the density of states): 70 s on 16 vCPUs (Intel Xeon).", "Together these used 2.7 vCPU-hours."]}}